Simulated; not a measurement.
{"series": "HCOOH* + Cl* → HCOO* + HCl* on Rh(211)", "what_changes": "the layer that covers the face", "about": "These values are gathered from the members' own records, and the series may have further members that aren't given here. A pair of members is compared in the methods that have both. The methods disagree on it if two put it in opposite orders, each by more than any stated margin, and it's otherwise too close to tell if one is within that margin. Signs are counted likewise. A percentage is null where the mean size is within the margin. Agreement between methods doesn't show that they're right.", "quantities": [{"quantity": "the top above the reactants, in eV", "methods_and_checks": ["Plane-wave PAW DFT. rev-vdW-DF2 made the structures and vibrations, from starts that learned potentials proposed, and r²SCAN+rVV10, optB88-vdW and RPBE are single points on those structures. optB88-vdW is close kin to rev-vdW-DF2, so their agreement shows little. RPBE has no dispersion, so it binds large fragments too weakly, to the slab and to each other. A star marks what is adsorbed. Energies are electronic, with no zero-point energy unless they say so. PET-MAD ran with D3 dispersion. A covered cell keeps its whole layer, and no barrier to getting through that is counted. Against 15 barriers of small molecules on Ru, Rh, Ir and NiAl, derived from measurements (three are those of functionals that match molecular beams, one of them RPBE), the mean absolute error was 0.41 eV (46% of the mean size) in rev-vdW-DF2, 0.50 (55%) in r²SCAN+rVV10, 0.35 (39%) in optB88-vdW and 0.16 (18%) in RPBE. On average rev-vdW-DF2 put the 7 from the gas 0.56 eV (77%) too low, the 5 splittings on the surface 0.29 eV (31%) too low and the 3 recombinations 0.28 eV (22%) too high. In rev-vdW-DF2, 29 differences between them of over 0.2 eV (0.87 on average) were 58% off, and 86% had the right sign. So rev-vdW-DF2 missed our pass mark (0.2 eV and 25%, with differences under 50% off and 85% right in sign). RPBE met it. Trends between faces are barely tested. No measured case had a halogen, a precursor or a large ligand, or was on Mo or a silicide. That check is of clean faces. Among spectators only two values were checked, water's binding among O on Ru and CO's barrier to burning among O on Rh (with 0.44 of a layer, against the measured 0.5), and the mean absolute error was 0.18 eV (20% of the mean size) in rev-vdW-DF2, 0.33 (37%) in r²SCAN+rVV10, 0.18 (21%) in optB88-vdW and 0.27 (30%) in RPBE. These are too few for a pass."], "members": [{"member": "none", "r²SCAN+rVV10": 0.92, "optB88-vdW": 0.85, "RPBE": 1.0}, {"member": "Cl*, 6 in the cell, or 5.6 a nm²", "note": "Its own record lists doubts.", "rev-vdW-DF2": 0.55, "r²SCAN+rVV10": 0.59, "optB88-vdW": 0.45, "RPBE": 0.7}]}]}